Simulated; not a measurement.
{"film": "amorphous SiO₂", "guest": "Ir", "method": "Plane-wave PAW DFT in our DFT code, at Γ, in fixed periodic cells with one added atom of the guest. Many starts were proposed by a learned potential, and r²SCAN found every structure here, with a cutoff of 330 eV, coarse grids and a held total spin. Energies are single points at those structures, with a free spin and the program's search for lower electronic states, in r²SCAN, r²SCAN+rVV10 and PBEsol at 570 eV, and in HSE06 and DD-PBE0 at 510 eV. (The cutoffs are smooth, and the program's warnings quote their upper ends, 10% higher.) Another method may prefer another site, spin or path than r²SCAN's. DD-PBE0 is PBE0 with 1/ε∞ of exact exchange, here 0.47. A full shell with a wide gap was tested for a magnetic state only in r²SCAN. There is no spin–orbit coupling, and no thermal or zero-point term. A cell's highest filled and lowest empty Kohn–Sham levels are given where they lie at the guest, shifted for its images, which can put them outside the gap.", "cells": "The film is modelled by 6 periodic cells, with no surface, which were chosen from 12 for a low energy, a wide gap and few dangling bonds. First the learned potential PET-MAD-S 1.6 quenched them from the melt at a median rate of about 80 K/ps, with springs to keep hot anions from pairing. r²SCAN, in an earlier build of our DFT code, then aged each by keeping whichever of over 100 local disturbances lowered it, and r²SCAN+rVV10 relaxed it to zero stress. This record uses 4 of them.", "check_against_measurements": "We found no measured energy of solution or charge level to check these against. Ten ions' bonds in silica, two silicate glasses and As₂Se₃ were a mean of 3.7% from those in X-ray absorption, and mostly too long, which missed our mark of 3%. The measured ions have compensating charges nearby, which these lack, and six are in a glass of another composition.", "known_errors": "Cells scatter by a median 0.14 eV, and in 10 trials another seed's first search moved the stablest energy by a mean of 0.15 eV (each about 6% of a typical one), and at worst by 0.65 eV. In cells four times as large, 9 energies at charge +1 moved by a mean of 0.02 eV (about 1%), 16 at +2 by 0.10 eV (2%), and 10 at higher charges by 0.25 eV (5%), and at worst by 0.53 eV. About a tenth of charged sites have a potential that is centred away from the guest, and can be further off. VASP's r²SCAN, at the same structures, differed from 21 energies of solution by a mean of 0.04 eV (1.5%). A search twice as hard found a site over 0.1 eV lower for 16 of 81 charges, and ended that much higher for 3. Real films have rarer and deeper sites, and other defects, than a few small cells do, and their density may differ.", "film_alone": {"atoms_in_a_cell": {"O": 72, "Si": 36}, "density_g_per_cm3": 2.24, "r²SCAN_permittivity_at_Γ_as_a_median_of_three_cells": {"static": 3.82, "optical": 2.14}, "gap_at_Γ_eV": {"r²SCAN": 6.39, "r²SCAN+rVV10": 6.27, "PBEsol": 5.66, "HSE06": 7.5, "DD-PBE0": 10.58}}, "definitions": "An energy of solution is that of moving one atom from its own crystal (fcc Ir, relaxed in each semilocal method on a dense mesh), or from the vacuum, to the lowest site found in a cell. Any electrons go to or from the middle of that method's gap. A real contact sets another Fermi level, and each eV higher adds the charge × 1 eV, so a negative energy needn't mean that the metal dissolves. A charge is the whole cell's, and needn't be the guest's oxidation state. Its images are corrected by Kumagai and Oba's scheme. Charges from −1 to +3 were tried. A learned potential relaxed over 100 starts in a cell, in its voids and its bonds, and at each charge r²SCAN relaxed the lowest few and some others. The guest replaces no atom, so a slow reaction with the film could end lower. A charge has values only if r²SCAN leaves no loose electron, hole or spin in the film in at least half of the cells, though the film's own bonds may take up or give a pair of electrons. A level under 0 or over the gap lies in a band. Two of the film's atoms count as bonded up to 0.33 Å over their covalent radii's sum, unless both are Si, Ge, B or P and they share two or more N, O or C neighbours. A bond is listed as broken or made only if their distance also changes by over 0.5 Å, and a metal's contacts with metals, Si or Ge aren't listed.", "stablest_charge_at_mid-gap": {"r²SCAN": "0", "r²SCAN+rVV10": "0", "PBEsol": "0", "HSE06": "0", "DD-PBE0": "+1"}, "its_mean_energy_of_solution_eV": {"from_its_crystal": {"r²SCAN": 4.78, "r²SCAN+rVV10": 4.86, "PBEsol": 5.24}, "from_the_free_atom": {"r²SCAN": -2.33, "r²SCAN+rVV10": -2.72, "PBEsol": -3.14, "HSE06": -1.8, "DD-PBE0": -1.45}}, "references'_moments_μB": {"the_free_atom": 3.0}, "mean_charge_levels_over_the_valence_edge_eV": {"r²SCAN": {"+3/+2": -0.6, "+2/+1": 1.16, "+1/0": 2.39, "0/−1": 4.29}, "r²SCAN+rVV10": {"+3/+2": -0.59, "+2/+1": 1.17, "+1/0": 2.43, "0/−1": 4.27}, "PBEsol": {"+3/+2": -0.64, "+2/+1": 0.84, "+1/0": 2.23, "0/−1": 3.57}, "HSE06": {"+3/+2": 0.22, "+2/+1": 2.01, "+1/0": 3.34, "0/−1": 5.23}, "DD-PBE0": {"+3/+2": 1.93, "+2/+1": 3.93, "+1/0": 5.31, "0/−1": 7.5}}, "methods_agree_on": {"the_stablest_charge": false, "the_sign_from_its_crystal": true, "the_sign_from_the_free_atom": true}, "by_charge": {"−1": {"mean_from_its_crystal_eV": {"r²SCAN": 5.87, "r²SCAN+rVV10": 5.99, "PBEsol": 5.97}, "mean_from_the_free_atom_eV": {"r²SCAN": -1.23, "r²SCAN+rVV10": -1.58, "PBEsol": -2.4, "HSE06": -0.32, "DD-PBE0": 0.78}, "r²SCAN_lowest_sites": {"cell 1": {"from_its_crystal_eV": 6.12, "charge_correction_in_that_eV": 0.41, "film's_bonds_changed": {"broken": {"Si–O": 1}}, "neighbours_Å": "O 1.94, O 2.14, Si 2.19", "guest's_Bader_charge_e": -0.69, "cell's_moment_μB": 0, "highest_filled_level": {"over_the_film's_valence_edge_eV": 4.76, "share_on_the_guest": 0.71}, "atoms_within_3.6_Å_of_the_guest_xyz": "O -1.58 -1.13 -0.12; O 1.72 1.18 0.50; Si 0.38 0.28 -2.13; Si 0.63 1.97 1.47; O -0.31 1.09 2.50; Si -2.94 -0.78 0.59; O 1.95 -0.22 -2.49; O 0.32 1.83 -2.68; O -0.45 -0.58 -3.28; Si 3.27 0.65 0.48; O -0.17 3.26 0.89; O -2.84 0.27 1.84; Si 2.66 -1.38 -1.64; O 3.32 -0.77 -0.28; Si -1.93 1.26 2.73"}, "cell 2": {"from_its_crystal_eV": 5.94, "charge_correction_in_that_eV": 0.4, "film's_bonds_changed": {"broken": {"Si–O": 1}}, "neighbours_Å": "O 1.94, Si 2.21, Si 2.42, O 2.42", "guest's_Bader_charge_e": -0.71, "cell's_moment_μB": 0, "highest_filled_level": {"over_the_film's_valence_edge_eV": 4.27, "share_on_the_guest": 0.77}, "lowest_empty_level": {"over_the_film's_valence_edge_eV": 6.18, "share_on_the_guest": 0.59}, "atoms_within_3.6_Å_of_the_guest_xyz": "O -0.95 -0.70 -1.53; Si -1.67 1.45 -0.04; Si 1.84 1.04 -1.18; O 2.05 -0.65 -1.12; O 2.09 2.08 0.07; O 0.97 1.72 -2.41; O -1.31 2.62 -1.17; Si -1.02 -2.19 -2.06; O -3.15 0.86 -0.48; O -2.06 2.15 1.43; O 1.26 -0.57 3.15; O -0.99 -2.71 2.00; O 0.38 -2.96 -1.97"}, "cell 3": {"from_its_crystal_eV": 5.78, "charge_correction_in_that_eV": 0.4, "film's_bonds_changed": {"broken": {"Si–O": 1}}, "neighbours_Å": "O 2.04, O 2.14, Si 2.23, Si 2.30", "guest's_Bader_charge_e": -0.74, "cell's_moment_μB": 0, "highest_filled_level": {"over_the_film's_valence_edge_eV": 4.08, "share_on_the_guest": 0.78}, "lowest_empty_level": {"over_the_film's_valence_edge_eV": 6.99, "share_on_the_guest": 0.41}, "atoms_within_3.6_Å_of_the_guest_xyz": "O 0.56 -0.37 1.93; O -0.61 -0.08 -2.05; Si 2.09 0.73 0.32; Si 0.57 -1.49 -1.66; O 1.39 -2.60 -0.70; O 3.03 -0.61 0.21; Si -0.32 0.03 3.18; O -1.46 -2.73 1.11; O 2.61 1.94 -0.69; O 2.52 1.41 1.76; O -1.79 -0.58 2.83; O 1.78 -1.06 -2.73; Si 2.73 -2.21 0.11"}, "cell 4": {"from_its_crystal_eV": 5.64, "charge_correction_in_that_eV": 0.43, "film's_bonds_changed": {"broken": {"Si–O": 2}}, "neighbours_Å": "O 1.94, O 2.08, Si 2.27, Si 2.29", "guest's_Bader_charge_e": -0.72, "cell's_moment_μB": 0, "highest_filled_level": {"over_the_film's_valence_edge_eV": 3.93, "share_on_the_guest": 0.64}, "lowest_empty_level": {"over_the_film's_valence_edge_eV": 5.89, "share_on_the_guest": 0.51}, "atoms_within_3.6_Å_of_the_guest_xyz": "O 1.15 -1.33 -0.82; O -1.20 0.12 1.69; Si -2.11 0.57 -0.62; Si 1.07 1.26 -1.59; Si -1.34 -1.41 2.14; O 0.17 -1.96 2.47; O -1.82 -2.44 0.98; O 0.23 1.15 -3.03; O -3.15 -0.71 -0.50; O 1.23 2.82 -1.17; O -2.29 1.02 -2.18; O -2.84 1.77 0.22; O 2.68 -1.15 1.69; Si 1.46 -2.21 -2.08; O 2.65 0.97 -2.02; Si 1.62 -1.42 2.87"}}}, "0": {"mean_from_its_crystal_eV": {"r²SCAN": 4.78, "r²SCAN+rVV10": 4.86, "PBEsol": 5.24}, "mean_from_the_free_atom_eV": {"r²SCAN": -2.33, "r²SCAN+rVV10": -2.72, "PBEsol": -3.14, "HSE06": -1.8, "DD-PBE0": -1.43}, "r²SCAN_lowest_sites": {"cell 1": {"from_its_crystal_eV": 4.76, "film's_bonds_changed": {"broken": {"Si–O": 1}}, "neighbours_Å": "O 1.90, O 2.17, Si 2.25", "guest's_Bader_charge_e": -0.12, "cell's_moment_μB": 1.0, "guest's_Hirshfeld_moment_μB": 0.84, "highest_filled_level": {"over_the_film's_valence_edge_eV": 2.61, "share_on_the_guest": 0.83}, "lowest_empty_level": {"over_the_film's_valence_edge_eV": 4.13, "share_on_the_guest": 0.77}, "atoms_within_3.6_Å_of_the_guest_xyz": "O 0.44 1.67 -0.79; O -0.60 -1.91 0.84; Si -1.85 1.03 0.77; Si -2.26 -1.62 0.99; O 2.61 -0.85 -1.33; O -2.56 -0.19 1.65; Si 1.15 2.13 -2.15; O -2.89 1.56 -0.41; O -1.68 2.24 1.84; O -2.98 -1.66 -0.45; Si 0.37 -3.26 1.09"}, "cell 2": {"from_its_crystal_eV": 4.64, "film's_bonds_changed": {"broken": {"Si–O": 1}}, "neighbours_Å": "O 1.90, O 2.18, Si 2.21", "guest's_Bader_charge_e": -0.14, "cell's_moment_μB": 1.0, "guest's_Hirshfeld_moment_μB": 0.84, "highest_filled_level": {"over_the_film's_valence_edge_eV": 2.65, "share_on_the_guest": 0.86}, "lowest_empty_level": {"over_the_film's_valence_edge_eV": 4.19, "share_on_the_guest": 0.77}, "atoms_within_3.6_Å_of_the_guest_xyz": "O -1.71 -0.01 0.83; O 1.93 0.47 -0.90; Si -1.13 -0.54 -1.82; Si 2.62 1.63 0.10; Si -2.07 -0.39 2.34; O -1.00 0.70 -2.90; O 2.71 0.85 1.51; O -0.65 -0.52 3.12; O -0.65 -1.95 -2.51; O -2.74 -0.74 -1.60; O 1.62 2.88 0.09; Si 2.37 -0.37 -2.28; O 1.45 -2.03 2.38"}, "cell 3": {"from_its_crystal_eV": 4.89, "film's_bonds_changed": {"broken": {"Si–O": 1}}, "neighbours_Å": "O 1.90, O 2.17, Si 2.25, O 2.56", "guest's_Bader_charge_e": -0.1, "cell's_moment_μB": 1.0, "guest's_Hirshfeld_moment_μB": 0.85, "highest_filled_level": {"over_the_film's_valence_edge_eV": 2.69, "share_on_the_guest": 0.75}, "lowest_empty_level": {"over_the_film's_valence_edge_eV": 4.12, "share_on_the_guest": 0.78}, "atoms_within_3.6_Å_of_the_guest_xyz": "O 1.54 1.12 0.14; O -1.35 -1.38 -0.99; Si 0.79 -0.71 1.99; O -0.55 0.53 -2.44; Si -0.44 -2.81 -1.07; Si -1.72 -0.60 -2.46; Si 1.51 2.71 0.24; O 1.83 -1.94 1.69; O 0.82 -2.41 -1.97; O 1.70 0.41 2.75; O 0.00 3.28 0.44; O -0.14 -1.31 3.20; O 0.11 -3.45 0.30"}, "cell 4": {"from_its_crystal_eV": 4.82, "film's_bonds_changed": {"broken": {"Si–O": 1}}, "neighbours_Å": "O 1.94, O 2.10, Si 2.23", "guest's_Bader_charge_e": -0.17, "cell's_moment_μB": 1.0, "guest's_Hirshfeld_moment_μB": 0.84, "highest_filled_level": {"over_the_film's_valence_edge_eV": 2.65, "share_on_the_guest": 0.65}, "lowest_empty_level": {"over_the_film's_valence_edge_eV": 3.93, "share_on_the_guest": 0.77}, "atoms_within_3.6_Å_of_the_guest_xyz": "O -1.20 -0.15 1.52; O 1.40 -0.27 -1.53; Si -1.98 0.41 -0.93; Si -1.20 -1.72 1.87; O 0.34 -2.21 2.10; Si 1.60 1.18 -2.40; O -2.76 1.62 -0.19; O 1.42 2.48 -1.47; O -2.97 -0.90 -0.86; O -1.71 -2.69 0.68; O -1.96 0.83 -2.50; Si 1.66 -1.76 -2.29; O 2.83 -1.33 1.31; Si 1.78 -1.65 2.50; O 0.53 -2.86 -2.05"}}}, "+1": {"mean_from_its_crystal_eV": {"r²SCAN": 5.58, "r²SCAN+rVV10": 5.56, "PBEsol": 5.83}, "mean_from_the_free_atom_eV": {"r²SCAN": -1.52, "r²SCAN+rVV10": -2.01, "PBEsol": -2.54, "HSE06": -1.39, "DD-PBE0": -1.45}, "r²SCAN_lowest_sites": {"cell 1": {"from_its_crystal_eV": 6.02, "charge_correction_in_that_eV": 0.39, "film's_bonds_changed": "none", "neighbours_Å": "O 2.13, O 2.14", "guest's_Bader_charge_e": 0.65, "cell's_moment_μB": 2.0, "guest's_Hirshfeld_moment_μB": 1.77, "highest_filled_level": {"over_the_film's_valence_edge_eV": 1.32, "share_on_the_guest": 0.87}, "lowest_empty_level": {"over_the_film's_valence_edge_eV": 2.86, "share_on_the_guest": 0.77}, "atoms_within_3.6_Å_of_the_guest_xyz": "O 1.98 0.66 0.43; O -1.92 -0.88 -0.34; O -0.14 -2.82 0.06; Si -1.36 -2.33 -0.89; O 0.06 2.46 -1.41; O 0.90 0.64 2.83; Si 2.27 0.34 2.04; O 2.04 0.96 -2.13; O -1.70 0.37 2.61; Si 2.99 1.16 -0.83; O -0.80 -2.17 -2.39; Si 0.74 1.75 -2.73; Si -3.32 0.03 -0.67; O -0.44 0.80 -3.27; O -2.78 0.99 -1.83"}, "cell 2": {"from_its_crystal_eV": 5.65, "charge_correction_in_that_eV": 0.38, "film's_bonds_changed": "none", "neighbours_Å": "O 2.08, O 2.13, O 2.14, O 2.18", "guest's_Bader_charge_e": 0.54, "cell's_moment_μB": 0, "highest_filled_level": {"over_the_film's_valence_edge_eV": 1.6, "share_on_the_guest": 0.81}, "lowest_empty_level": {"over_the_film's_valence_edge_eV": 4.24, "share_on_the_guest": 0.66}, "atoms_within_3.6_Å_of_the_guest_xyz": "O -1.15 -1.07 1.36; O -0.41 -1.29 -1.65; O 0.58 1.00 1.80; O 1.47 0.93 -1.32; Si 2.67 -0.13 -0.77; Si 1.86 -0.07 2.08; Si -0.14 -2.29 1.93; Si -2.64 -0.33 1.42; O 2.91 -0.04 0.83; O 2.25 -1.62 -1.26; O 1.20 -1.52 2.44; Si 1.03 -1.91 -2.27; O -0.54 3.12 0.72; Si 0.59 2.67 1.77; O -3.29 -0.14 -0.05; O 0.05 -3.31 0.68; Si -1.76 -1.34 -2.66; Si 1.23 2.10 -2.50; O -0.35 2.13 -2.81; O -2.56 1.05 2.28"}, "cell 3": {"from_its_crystal_eV": 5.06, "charge_correction_in_that_eV": 0.37, "film's_bonds_changed": {"broken": {"Si–O": 1}}, "neighbours_Å": "O 2.00, O 2.08, O 2.13, Si 2.27, O 2.29", "guest's_Bader_charge_e": 0.34, "cell's_moment_μB": 0, "highest_filled_level": {"over_the_film's_valence_edge_eV": 1.07, "share_on_the_guest": 0.59}, "lowest_empty_level": {"over_the_film's_valence_edge_eV": 3.75, "share_on_the_guest": 0.6}, "atoms_within_3.6_Å_of_the_guest_xyz": "O -1.19 1.13 -1.13; O -1.82 0.09 1.01; O 1.83 0.20 -1.08; Si 0.54 2.01 0.90; O 0.67 -2.00 0.91; Si -2.57 0.74 -0.39; O -1.24 -1.83 -2.08; O 1.81 2.55 0.01; O 0.96 1.83 2.46; Si 2.30 1.82 -1.32; Si -0.51 -2.51 2.00; Si 2.40 -1.14 -1.89; O -0.59 3.15 0.68; Si -1.95 -0.09 2.67; O -0.87 -1.26 2.96; Si 1.70 -3.10 0.14; O -3.32 -0.48 -1.13; O 1.25 -1.71 -2.85; O 2.75 -2.19 -0.70"}, "cell 4": {"from_its_crystal_eV": 5.6, "charge_correction_in_that_eV": 0.37, "film's_bonds_changed": {"broken": {"Si–O": 1}}, "neighbours_Å": "O 2.00, O 2.08, O 2.10, O 2.17, Si 2.28", "guest's_Bader_charge_e": 0.35, "cell's_moment_μB": 0, "highest_filled_level": {"over_the_film's_valence_edge_eV": 0.97, "share_on_the_guest": 0.61}, "lowest_empty_level": {"over_the_film's_valence_edge_eV": 3.96, "share_on_the_guest": 0.55}, "atoms_within_3.6_Å_of_the_guest_xyz": "O 0.97 -0.83 1.54; O -1.11 -1.69 0.50; O 0.96 1.87 -0.17; O -1.07 0.89 -1.67; Si 1.66 -0.56 -1.45; Si 0.21 -2.24 1.46; Si -2.57 -0.96 0.89; O -2.19 0.15 1.99; O 2.90 0.14 -0.64; O 1.25 0.38 -2.73; Si 2.67 1.67 -0.21; Si -0.06 3.17 0.12; O -3.14 -0.22 -0.42; Si -2.57 0.17 -1.86; Si -0.11 1.18 -3.02; O -1.65 2.85 -0.01; O 2.15 -1.96 -2.04; O 0.83 -3.42 0.56"}}}, "+2": {"mean_from_its_crystal_eV": {"r²SCAN": 7.62, "r²SCAN+rVV10": 7.53, "PBEsol": 7.82}, "mean_from_the_free_atom_eV": {"r²SCAN": 0.51, "r²SCAN+rVV10": -0.04, "PBEsol": -0.55, "HSE06": 0.35, "DD-PBE0": -0.09}, "r²SCAN_lowest_sites": {"cell 1": {"from_its_crystal_eV": 7.77, "charge_correction_in_that_eV": 1.62, "film's_bonds_changed": "none", "neighbours_Å": "O 2.06, O 2.06, O 2.12, O 2.13, O 2.49", "guest's_Bader_charge_e": 1.06, "cell's_moment_μB": 1.0, "guest's_Hirshfeld_moment_μB": 0.86, "highest_filled_level": {"over_the_film's_valence_edge_eV": -0.69, "share_on_the_guest": 0.75}, "lowest_empty_level": {"over_the_film's_valence_edge_eV": 1.15, "share_on_the_guest": 0.8}, "atoms_within_3.6_Å_of_the_guest_xyz": "O 0.01 -1.85 -0.92; O 0.58 -0.34 1.95; O -0.28 0.33 -2.08; O -0.23 1.81 1.10; O -2.34 -0.73 -0.42; Si -0.22 -1.29 -2.49; Si 0.00 1.11 2.62; Si -1.55 2.53 0.31; Si 1.40 -1.84 2.02; O -0.96 2.70 -1.19; Si -1.22 1.69 -2.43; Si -0.39 -3.18 0.06; O -2.02 -1.30 2.16; O 0.34 -2.91 1.46; O -2.88 1.61 0.27; Si -2.72 -1.79 0.79; O 2.66 -1.86 1.04; Si -3.28 0.55 -0.90"}, "cell 2": {"from_its_crystal_eV": 7.32, "charge_correction_in_that_eV": 1.46, "film's_bonds_changed": {"broken": {"Si–O": 1}, "made": {"Si–O": 1}}, "neighbours_Å": "O 1.96, O 2.14, O 2.19, O 2.22, O 2.46", "guest's_Bader_charge_e": 1.09, "cell's_moment_μB": 1.0, "guest's_Hirshfeld_moment_μB": 0.83, "highest_filled_level": {"over_the_film's_valence_edge_eV": 0.32, "share_on_the_guest": 0.65}, "lowest_empty_level": {"over_the_film's_valence_edge_eV": 1.85, "share_on_the_guest": 0.76}, "atoms_within_3.6_Å_of_the_guest_xyz": "O -1.82 -0.37 0.60; O -0.05 -1.83 -1.11; O 2.04 0.17 -0.78; O -0.17 1.80 1.29; O 0.09 1.07 -2.21; Si 1.72 1.23 -2.01; Si -1.98 -1.00 2.06; O 1.07 0.08 2.92; Si 0.99 1.63 2.48; Si -1.48 -2.12 -1.95; Si 3.09 -0.98 -0.12; O -1.84 -0.68 -2.58; Si 1.35 -2.67 -1.55; O 2.41 -2.43 -0.38; O -1.01 -2.19 2.50; Si -0.83 0.33 -3.36; O 3.13 -0.79 1.46; O 2.33 2.07 1.75"}, "cell 3": {"from_its_crystal_eV": 7.62, "charge_correction_in_that_eV": 1.54, "film's_bonds_changed": {"broken": {"Si–O": 1}}, "neighbours_Å": "O 1.89, O 2.07, O 2.11, O 2.17, Si 2.39", "guest's_Bader_charge_e": 0.79, "cell's_moment_μB": 1.0, "guest's_Hirshfeld_moment_μB": 0.64, "highest_filled_level": {"over_the_film's_valence_edge_eV": -1.22, "share_on_the_guest": 0.62}, "lowest_empty_level": {"over_the_film's_valence_edge_eV": 0.09, "share_on_the_guest": 0.6}, "atoms_within_3.6_Å_of_the_guest_xyz": "O -1.12 1.01 -1.13; O -1.82 0.12 0.99; O 1.80 0.25 -1.07; O 0.59 -1.92 0.83; Si 0.51 2.16 0.87; Si -2.60 0.74 -0.38; O -1.29 -1.80 -2.17; O 0.92 1.81 2.38; O 1.74 2.62 -0.06; Si -0.59 -2.48 1.96; Si 2.36 -1.09 -1.94; Si 2.27 1.87 -1.38; O -0.91 -1.23 2.93; O -0.70 3.19 0.61; Si -2.01 -0.06 2.68; Si 1.64 -3.06 0.07; O 2.69 -2.15 -0.75; O 1.20 -1.62 -2.89; O -3.32 -0.43 -1.19"}, "cell 4": {"from_its_crystal_eV": 7.76, "charge_correction_in_that_eV": 1.55, "film's_bonds_changed": "none", "neighbours_Å": "O 2.06, O 2.11, O 2.13, O 2.13, O 2.66", "guest's_Bader_charge_e": 1.08, "cell's_moment_μB": 1.0, "guest's_Hirshfeld_moment_μB": 0.86, "highest_filled_level": {"over_the_film's_valence_edge_eV": -0.7, "share_on_the_guest": 0.75}, "lowest_empty_level": {"over_the_film's_valence_edge_eV": 0.6, "share_on_the_guest": 0.79}, "atoms_within_3.6_Å_of_the_guest_xyz": "O -0.47 -1.10 -1.67; O 2.08 0.36 -0.17; O 0.17 0.70 2.00; O -2.11 -0.13 -0.21; O -1.35 2.20 0.64; Si -2.08 -1.49 -1.24; Si -2.38 1.56 -0.46; Si 1.08 -0.45 2.88; Si -0.72 2.16 2.16; Si 2.59 1.66 -1.15; O 2.44 -0.80 2.10; O -1.87 2.09 -1.88; O 0.29 -1.83 2.87; Si 3.27 -0.01 1.00; Si 0.52 -1.79 -2.89; O 1.82 1.63 -2.56"}}}, "+3": {"mean_from_its_crystal_eV": {"r²SCAN": 11.41, "r²SCAN+rVV10": 11.25, "PBEsol": 11.3}, "mean_from_the_free_atom_eV": {"r²SCAN": 4.3, "r²SCAN+rVV10": 3.68, "PBEsol": 2.92, "HSE06": 3.88, "DD-PBE0": 3.27}, "r²SCAN_lowest_sites": {"cell 1": {"from_its_crystal_eV": 12.14, "charge_correction_in_that_eV": 3.73, "film's_bonds_changed": "none", "neighbours_Å": "O 2.02, O 2.03, O 2.03, O 2.09, O 2.09", "guest's_Bader_charge_e": 1.45, "cell's_moment_μB": 0, "lowest_empty_level": {"over_the_film's_valence_edge_eV": -1.25, "share_on_the_guest": 0.66}, "atoms_within_3.6_Å_of_the_guest_xyz": "O 0.74 -0.30 1.85; O 0.22 -1.79 -0.94; O -1.94 -0.54 -0.29; O -0.08 0.37 -2.05; O -0.17 1.78 1.08; Si 0.01 -1.24 -2.53; Si 0.16 1.13 2.63; Si -1.40 2.65 0.29; O -1.71 -1.24 2.22; O -0.74 2.76 -1.19; Si -2.44 -1.74 0.87; Si 1.62 -1.81 1.99; Si -0.16 -3.16 0.03; Si -0.97 1.78 -2.46; Si -3.05 0.66 -0.95; O -2.75 1.76 0.19; O 0.57 -2.89 1.43; O 2.87 -1.77 0.99; O -1.75 -3.07 0.28"}, "cell 2": {"from_its_crystal_eV": 10.66, "charge_correction_in_that_eV": 3.36, "film's_bonds_changed": {"broken": {"Si–O": 1}, "made": {"Si–O": 1}}, "neighbours_Å": "O 1.87, O 2.11, O 2.13, O 2.13, O 2.41", "guest's_Bader_charge_e": 1.49, "cell's_moment_μB": 2.0, "guest's_Hirshfeld_moment_μB": 1.43, "highest_filled_level": {"over_the_film's_valence_edge_eV": -1.96, "share_on_the_guest": 0.67}, "lowest_empty_level": {"over_the_film's_valence_edge_eV": -0.92, "share_on_the_guest": 0.6}, "atoms_within_3.6_Å_of_the_guest_xyz": "O -1.72 -0.42 0.58; O 1.97 0.16 -0.74; O -0.11 1.73 1.23; O -0.05 -1.82 -1.11; O 0.09 1.02 -2.18; Si 1.72 1.21 -2.04; O 1.06 0.01 2.83; Si -1.97 -1.10 2.06; Si 1.03 1.58 2.49; Si 3.10 -1.00 -0.13; O -1.84 -0.69 -2.60; Si -1.48 -2.13 -1.99; Si 1.35 -2.69 -1.56; O 2.39 -2.43 -0.37; O -0.98 -2.26 2.45; Si -0.83 0.31 -3.39; O 3.15 -0.82 1.45; O 2.37 2.02 1.76; Si -1.20 3.10 1.33"}, "cell 3": {"from_its_crystal_eV": 11.59, "charge_correction_in_that_eV": 3.42, "film's_bonds_changed": "none", "neighbours_Å": "O 2.04, O 2.06, O 2.08, O 2.12, O 2.24, O 2.25", "guest's_Bader_charge_e": 1.46, "cell's_moment_μB": 0, "lowest_empty_level": {"over_the_film's_valence_edge_eV": 0.07, "share_on_the_guest": 0.62}, "atoms_within_3.6_Å_of_the_guest_xyz": "O 0.48 1.82 -0.79; O -0.52 -0.49 -1.93; O -1.57 1.30 0.39; O 1.55 -1.09 -0.93; O -0.44 -1.92 1.06; O 0.21 0.93 2.03; Si -1.46 1.03 2.07; Si 1.06 -0.65 -2.48; Si -0.99 2.62 -0.57; O 2.16 -1.89 1.36; Si 2.91 -1.32 0.06; O -1.99 -0.41 2.52; Si -2.01 -1.84 1.76; Si 0.94 -2.95 1.22; O 1.81 0.75 -2.71; Si 1.78 2.14 -1.88; Si -2.11 -0.89 -2.52; O 3.48 0.13 0.27; O -3.10 -1.68 0.63"}, "cell 4": {"from_its_crystal_eV": 11.24, "charge_correction_in_that_eV": 3.25, "film's_bonds_changed": {"broken": {"Si–O": 1}, "made": {"Si–O": 1}}, "neighbours_Å": "O 1.90, O 2.06, O 2.06, O 2.07", "guest's_Bader_charge_e": 1.43, "cell's_moment_μB": 2.0, "guest's_Hirshfeld_moment_μB": 1.45, "highest_filled_level": {"over_the_film's_valence_edge_eV": -1.99, "share_on_the_guest": 0.61}, "lowest_empty_level": {"over_the_film's_valence_edge_eV": -0.7, "share_on_the_guest": 0.72}, "atoms_within_3.6_Å_of_the_guest_xyz": "O 1.18 -1.00 1.10; O -1.07 -1.70 0.49; O 1.02 1.78 -0.25; O -1.05 0.75 -1.62; O 1.19 -0.02 -2.40; Si 0.23 -2.32 1.42; O -2.00 0.18 1.91; Si -2.54 -0.99 0.93; Si 0.00 0.96 -2.93; Si 0.01 3.13 0.10; Si -2.57 0.00 -1.87; O -3.14 -0.35 -0.42; Si 2.73 1.63 -0.22; O -1.57 2.80 -0.06; O 3.13 0.15 -0.75; Si 2.77 -0.34 -2.24"}}}}, "doubts": ["Some of these results are doubtful; see the notes after them."], "notes_on_the_results": {"doubts": ["At charge +1, the cells' sites rank quite differently in PBEsol than in r²SCAN, so the mean there is probably too high, and its levels unsure.", "At charge +2, the cells' sites rank quite differently in DD-PBE0 than in r²SCAN, so the mean there is probably too high, and its levels unsure."]}, "run_times": ["the guest's starting places, by geometry alone, 4 runs: 11 to 13 s each on 4 vCPUs (AMD EPYC).", "relaxations with a learned potential, and not DFT, 40 runs (109 atoms): 3 to 26 s each on one shared H100.", "relaxations at each charge, in r²SCAN at the searches' cutoff, in our DFT code, 4 runs (109 atoms): 225 to 294 s each on one H200.", "single points in r²SCAN, then r²SCAN+rVV10, then PBEsol, with the search for lower states, in our DFT code, 24 runs (108 to 109 atoms): 39 to 485 s each on 8 vCPUs (AMD EPYC).", "single points in HSE06, then DD-PBE0, with the search for lower states, in our DFT code, 24 runs (108 to 109 atoms): 13 to 53 s each on one H200.", "relaxations of the film with the guest taken out, in r²SCAN at the searches' cutoff, in our DFT code, 4 runs (108 atoms): 343 to 632 s each on 4 vCPUs (AMD EPYC).", "the free atom in r²SCAN, in our DFT code (1 atoms): 272 s on 8 vCPUs (AMD EPYC).", "the free atom in r²SCAN+rVV10, in our DFT code (1 atoms): 353 s on 8 vCPUs (AMD EPYC).", "the free atom in PBEsol, in our DFT code (1 atoms): 389 s on 8 vCPUs (AMD EPYC).", "the free atom in HSE06, in our DFT code (1 atoms): 138 s on 8 vCPUs (AMD EPYC).", "the free atom in DD-PBE0, in our DFT code (1 atoms): 139 s on 8 vCPUs (AMD EPYC).", "the guest's own crystal, relaxed in r²SCAN, in our DFT code (1 atoms): 13 s on 8 vCPUs (AMD EPYC).", "the guest's own crystal, relaxed in r²SCAN+rVV10, in our DFT code (1 atoms): 15 s on 8 vCPUs (AMD EPYC).", "the guest's own crystal, relaxed in PBEsol, in our DFT code (1 atoms): 10 s on 8 vCPUs (AMD EPYC)."]}